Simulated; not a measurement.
{"series": "O K edges: perfect cells of amorphous In–Ga–Zn oxides with In:Ga = 3:1", "what_changes": "Zn's share of the cations, and the rate of cooling where the members' names differ in it", "about": "These values are gathered from the members' own records, and the series may have further members that aren't given here. A pair of members is compared in the methods that have both. The methods disagree on it if two put it in opposite orders, each by more than any stated margin, and it's otherwise too close to tell if one is within that margin. Signs are counted likewise. A percentage is null where the mean size is within the margin. Agreement between methods doesn't show that they're right.", "quantities": [{"quantity": "the mean over a film of the edge of an O drawn at random, in eV", "methods_and_checks": ["Plane-wave PAW DFT in VASP 6.6.1, with the potentials In_d, Ga_d_GW, Zn, O and H, at 450 eV, in a periodic amorphous cell of about 72 metal atoms, made self-consistent at the one k-point (¼, ¼, ¼). Each run begins with a rough one in PBEsol, which in a charged cell gives a BRMIX warning, as it starts from neutral atoms. Every run is a single point at a structure that r²SCAN relaxed in our DFT code, in a cell that a learned potential had quenched. The O K edge is the absorption of X-rays by one O's 1s electron, in the dipole approximation, as the mean of three polarisations. The cell is made self-consistent, without spin, with a whole 1s electron or half of one taken from that O and from the cell, in the meta-GGA r²SCAN or LAK. With that density held, the empty levels are found at four special k-points. A line's energy is its level, plus the cost in total energy of the whole hole in the same functional, plus one constant for each method, which puts crystalline ZnO's highest peak at 537.6 eV, the median of seven published spectra, which span 1.1 eV. Lines are Gaussians, 1 eV wide at half height, and there are no vibrations or excitations of a second electron. Everything is for 528 to 548 eV. The edge is where the cross-section first reaches 0.25 Mb, the mean energy is weighted by it, and a peak is a maximum that stands out by 3% of the highest. An initial-state shift is the depth of r²SCAN's 1s level with no hole, less the mean in the perfect cell. The O were drawn at random. In, Ga and Zn count as bonded to O within 2.65, 2.35 and 2.5 Å, and to H within 2.45, 2.2 and 2.25, and H to O within 1.3. At three sites in r²SCAN with a whole hole, a 3×3×3 mesh in place of the four k-points changed the cross-section by 1% on average, and moved the edge and peaks by at most 0.1 eV, though a faint peak can come or go. No larger cell was tried, and no second code has repeated a spectrum. Six measured peaks of crystalline β-Ga₂O₃, In₂O₃ and Mg(OH)₂ were compared with our nearest ones. On the scale that we had fixed beforehand, from the highest peaks of ZnO and MgO, r²SCAN's with a whole hole were 1.0 eV off on average, or 30% of the peaks' spacing, which misses our bar of 15%. That matched different peaks of MgO, so after seeing the spectra we set the scale here on ZnO alone. On it the miss is 0.5 eV (15%) with a whole hole in either functional, which is no fresh test. Half a hole does as well on the oxides, but gives no separate first peak in the hydroxide. The heights weren't checked, and we found no measured spectrum of a film like these or of a defect. The methods share their atoms, so they can agree on a difference that is only the sample's scatter."], "members": [{"member": "In:Ga:Zn = 3:1:0, cooled at 10 K/ps", "note": "Over 64 values, with a standard error of about 0.06.", "r²SCAN, whole hole": 531.89, "r²SCAN, half a hole": 531.79, "LAK, whole hole": 531.86}, {"member": "In:Ga:Zn = 3:1:1, cooled at 10 K/ps", "note": "Over 64 values, with a standard error of about 0.05.", "r²SCAN, whole hole": 531.82, "r²SCAN, half a hole": 531.72, "LAK, whole hole": 531.79}, {"member": "In:Ga:Zn = 3:1:2, cooled at 10 K/ps", "note": "Over 56 values, with a standard error of about 0.06.", "r²SCAN, whole hole": 531.81, "r²SCAN, half a hole": 531.69, "LAK, whole hole": 531.76}], "agreement": {"margin": 0.09, "all methods": {"on_each_member's_sign": {"agree": 3, "disagree": 0}, "on_each_pair's_order": {"agree": 0, "disagree": 0, "too_close_to_tell": 3}}, "r²SCAN, half a hole against r²SCAN, whole hole": {"on_each_member's_sign": {"agree": 3, "disagree": 0}, "on_each_pair's_order": {"agree": 0, "disagree": 0, "too_close_to_tell": 3}, "mean_difference": -0.107, "mean_absolute_difference_as_percent_of_the_mean_size": 0.0, "mean_absolute_difference_in_changes_between_members_as_percent_of_their_mean_size": null}, "LAK, whole hole against r²SCAN, whole hole": {"on_each_member's_sign": {"agree": 3, "disagree": 0}, "on_each_pair's_order": {"agree": 0, "disagree": 0, "too_close_to_tell": 3}, "mean_difference": -0.0367, "mean_absolute_difference_as_percent_of_the_mean_size": 0.0, "mean_absolute_difference_in_changes_between_members_as_percent_of_their_mean_size": null}}}, {"quantity": "the mean over a film of the mean energy of an O drawn at random, in eV", "methods_and_checks": ["Plane-wave PAW DFT in VASP 6.6.1, with the potentials In_d, Ga_d_GW, Zn, O and H, at 450 eV, in a periodic amorphous cell of about 72 metal atoms, made self-consistent at the one k-point (¼, ¼, ¼). Each run begins with a rough one in PBEsol, which in a charged cell gives a BRMIX warning, as it starts from neutral atoms. Every run is a single point at a structure that r²SCAN relaxed in our DFT code, in a cell that a learned potential had quenched. The O K edge is the absorption of X-rays by one O's 1s electron, in the dipole approximation, as the mean of three polarisations. The cell is made self-consistent, without spin, with a whole 1s electron or half of one taken from that O and from the cell, in the meta-GGA r²SCAN or LAK. With that density held, the empty levels are found at four special k-points. A line's energy is its level, plus the cost in total energy of the whole hole in the same functional, plus one constant for each method, which puts crystalline ZnO's highest peak at 537.6 eV, the median of seven published spectra, which span 1.1 eV. Lines are Gaussians, 1 eV wide at half height, and there are no vibrations or excitations of a second electron. Everything is for 528 to 548 eV. The edge is where the cross-section first reaches 0.25 Mb, the mean energy is weighted by it, and a peak is a maximum that stands out by 3% of the highest. An initial-state shift is the depth of r²SCAN's 1s level with no hole, less the mean in the perfect cell. The O were drawn at random. In, Ga and Zn count as bonded to O within 2.65, 2.35 and 2.5 Å, and to H within 2.45, 2.2 and 2.25, and H to O within 1.3. At three sites in r²SCAN with a whole hole, a 3×3×3 mesh in place of the four k-points changed the cross-section by 1% on average, and moved the edge and peaks by at most 0.1 eV, though a faint peak can come or go. No larger cell was tried, and no second code has repeated a spectrum. Six measured peaks of crystalline β-Ga₂O₃, In₂O₃ and Mg(OH)₂ were compared with our nearest ones. On the scale that we had fixed beforehand, from the highest peaks of ZnO and MgO, r²SCAN's with a whole hole were 1.0 eV off on average, or 30% of the peaks' spacing, which misses our bar of 15%. That matched different peaks of MgO, so after seeing the spectra we set the scale here on ZnO alone. On it the miss is 0.5 eV (15%) with a whole hole in either functional, which is no fresh test. Half a hole does as well on the oxides, but gives no separate first peak in the hydroxide. The heights weren't checked, and we found no measured spectrum of a film like these or of a defect. The methods share their atoms, so they can agree on a difference that is only the sample's scatter."], "members": [{"member": "In:Ga:Zn = 3:1:0, cooled at 10 K/ps", "note": "Over 64 values, with a standard error of about 0.03.", "r²SCAN, whole hole": 538.38, "r²SCAN, half a hole": 538.6, "LAK, whole hole": 538.36}, {"member": "In:Ga:Zn = 3:1:1, cooled at 10 K/ps", "note": "Over 64 values, with a standard error of about 0.03.", "r²SCAN, whole hole": 538.4, "r²SCAN, half a hole": 538.61, "LAK, whole hole": 538.38}, {"member": "In:Ga:Zn = 3:1:2, cooled at 10 K/ps", "note": "Over 56 values, with a standard error of about 0.03.", "r²SCAN, whole hole": 538.45, "r²SCAN, half a hole": 538.66, "LAK, whole hole": 538.41}], "agreement": {"margin": 0.05, "all methods": {"on_each_member's_sign": {"agree": 3, "disagree": 0}, "on_each_pair's_order": {"agree": 0, "disagree": 0, "too_close_to_tell": 3}}, "r²SCAN, half a hole against r²SCAN, whole hole": {"on_each_member's_sign": {"agree": 3, "disagree": 0}, "on_each_pair's_order": {"agree": 1, "disagree": 0, "too_close_to_tell": 2}, "mean_difference": 0.213, "mean_absolute_difference_as_percent_of_the_mean_size": 0.0, "mean_absolute_difference_in_changes_between_members_as_percent_of_their_mean_size": null}, "LAK, whole hole against r²SCAN, whole hole": {"on_each_member's_sign": {"agree": 3, "disagree": 0}, "on_each_pair's_order": {"agree": 0, "disagree": 0, "too_close_to_tell": 3}, "mean_difference": -0.0267, "mean_absolute_difference_as_percent_of_the_mean_size": 0.0, "mean_absolute_difference_in_changes_between_members_as_percent_of_their_mean_size": null}}}]}